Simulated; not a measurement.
{"formula": "Y4Hf3O12", "space_group": "P-1", "property": "surface energy and band edges", "of": {"face": "(0 1 -1)", "termination": "O, with O at 0.14 Å, O at 0.34 Å, O at 0.44 Å and O at 0.55 Å beneath it as cut"}, "method": {"name": "r²SCAN on a slab, with HSE06 for the band edges that are marked so", "program": "dft", "known_error": "In our tests on ten faces, ionisation energies were on average 0.4 eV off in HSE06 and 0.8 in r²SCAN, and up to 1.1 and 1.7 too low (MgO), and seven faces' affinities 0.3 and 0.4 eV off on average, and up to 0.9 and 1.2; the surface energy is untested."}, "notes": ["The band edges are the crystal's own, and leave out the face's states in the gap.", "The cut breaks 7.3 Y–O (2.25 to 2.28 Å) and 4.9 Hf–O (2.06 to 2.13 Å) bonds per nm², for the two new faces together.", "The slab is bare and stoichiometric. A learned potential (PET-OMat) chose its cut and starting positions, from which r²SCAN relaxed it, with its middle held. A reconstruction may have been missed.", "The values leave out spin–orbit coupling.", "The remaining notes are on the crystal's structure and ground state.", "The gap in r²SCAN is typically 20 to 30% too narrow, by our tests."], "caution": "The crystal's structure or ground state is in some doubt; see the notes after the results.", "structure": {"cell": {"a": 6.336, "b": 6.432, "c": 12.714, "alpha": 99.26, "beta": 99.21, "gamma": 99.31}, "sites": [["Y", "2i", 0.1139, 0.1332, 0.4016], ["Y", "2i", 0.1909, 0.3888, 0.6822], ["Y", "2i", 0.2045, 0.3902, 0.1815], ["Y", "2i", 0.358, 0.6951, 0.9483], ["Hf", "2i", 0.1073, 0.1426, 0.9055], ["Hf", "2i", 0.3525, 0.6708, 0.4476], ["Hf", "2i", 0.4911, 0.9929, 0.7467], ["O", "2i", 0.0647, 0.8337, 0.9622], ["O", "2i", 0.0698, 0.4129, 0.8426], ["O", "2i", 0.0916, 0.8182, 0.4615], ["O", "2i", 0.0952, 0.4338, 0.343], ["O", "2i", 0.1796, 0.0545, 0.7165], ["O", "2i", 0.1851, 0.0328, 0.2039], ["O", "2i", 0.3132, 0.402, 0.028], ["O", "2i", 0.3287, 0.423, 0.534], ["O", "2i", 0.4223, 0.076, 0.9046], ["O", "2i", 0.4263, 0.7005, 0.2944], ["O", "2i", 0.4273, 0.6835, 0.7783], ["O", "2i", 0.476, 0.1161, 0.4106]], "relaxed_in": "r²SCAN", "starting_structure": "a guess, made by putting other elements into another crystal's structure, and relaxing or resizing it with learned potentials", "slab": {"atoms": 114, "thickness_A": 18.1, "surface_cell": {"a": 6.34, "b": 13.29, "gamma": 76.6}}}, "values": {"surface_energy_J_per_m2": 1.08, "ionisation_energy_eV": 6.52, "electron_affinity_eV": 1.47, "ionisation_energy_hse06_eV": 7.23, "electron_affinity_hse06_eV": 1.11, "gap_at_face_eV": 4.26, "filled_surface_states_above_valence_top_eV": 0.34, "empty_surface_states_below_conduction_bottom_eV": 0.44, "tensile_surface_stress_averaged_over_directions_N_per_m": 2.7, "outer_atoms_move_out_from_slab_middle_A": {"O": -0.13}}, "ground_state": {"method": "r²SCAN", "program": "dft", "energy_above_hull_meV_per_atom": 10, "magnetic_order": "none"}, "notes_on_the_results": {"notes": ["Another cut of this face gives 1.07 J/m².", "The remaining notes are on the crystal's structure and ground state.", "The crystal lies 10 meV per atom above another structure of this formula, one from our own calculations in space group P-1 too but with its atoms arranged differently."]}, "run_times": {"this_property": ["The learned potential PET-OMat, first guess at the structure, which DFT may not use (38 atoms): 11 s on 4 vCPUs (AMD EPYC).", "The learned potential PET-OMat, screening and relaxations of candidate slabs, 4 runs: from 88 s (at most 128 atoms, 1 face) to 8.1 min (at most 128 atoms, 12 faces) on 16 vCPUs, summing to 17 min.", "r²SCAN relaxation in a fixed cell, 8 runs (cell with vacuum): from 21 s (38 atoms, 9 k-points, 7 steps) to 2.8 min (228 atoms, 2 k-points, 5 steps) on 16 vCPUs, summing to 10 min.", "r²SCAN single point, 14 runs: from 14 s (76 atoms, 2 k-points, cell with vacuum) to 3.6 min (228 atoms, 6 k-points, cell with vacuum) on 16 vCPUs, summing to 12 min.", "r²SCAN single point (38 atoms, 4 k-points, cell with vacuum): 23 s on 4 vCPUs (AMD EPYC).", "r²SCAN single point with band energies, 5 runs: from 12 s (38 atoms, 18 k-points, bands at 1 k-point) to 9.0 min (228 atoms, 6 k-points, bands at 14 k-points, cell with vacuum) on 16 vCPUs, summing to 15 min.", "r²SCAN single point with band energies (38 atoms, 12 k-points, bands at 1 k-point): 22 s on 4 vCPUs (AMD EPYC).", "HSE06 single point with band energies (38 atoms, 12 k-points, bands at 6 k-points): 51 s on 16 vCPUs (Intel Xeon).", "HSE06 single point, 4 runs (cell with vacuum): from 31 s (38 atoms, 4 k-points) to 6.5 min (152 atoms, 2 k-points) on 16 vCPUs (AMD EPYC), summing to 9.8 min.", "Together these used 17 vCPU-hours.", "These runs were for 4 cuts of its faces together."]}}